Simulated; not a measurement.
{"formula": "Sc2MnCo2", "space_group": "Immm", "property": "relaxed structure and formation energy", "method": {"name": "r²SCAN", "program": "dft", "known_error": "On magnetic metals in our tests, it missed measured formation enthalpies by 0.08 eV per atom and volumes by 2% on average. Its competing phases and elements may have used any of our builds. Put on one zero, their energies agreed within 0.13 meV per atom in nine of ten, but about one magnetic run in fifty ended in another state."}, "notes": ["A learned potential took the relaxation's first steps, and DFT finished it. No distortion of lower symmetry was looked for, except any that an order of spins or orbitals brings, so the crystal may be unstable against one.", "The hull is built from a list of measured and predicted phases of these elements, in the same method. Most of those were relaxed by a learned potential and then loosely by DFT, which in a few left the potential's cell as it was.", "In our tests the cohesive energies of 22 transition metals missed by 0.4 eV per atom on average, and a compound carries its elements' errors in proportion.", "The states at the Fermi level are averaged over about 0.1 eV.", "The formation energy is relative to hcp Sc (ferromagnetic in r²SCAN, unlike the real metal; the moments lower that metal by about 40 meV per Sc atom), antiferromagnetic δ-Mn (lower in r²SCAN than its usual form) and ferromagnetic fcc Co (lower in r²SCAN than its usual form).", "Our list of phases has no other structure of this formula, so none was compared.", "r²SCAN puts the magnetic metals Cr, Fe and Co too low in energy beside many of their compounds, so one that has been made can seem unstable, most of all where that element is among its competing phases. In our tests, the formation energies of CoSb, Co₂P, Zr₂Co, HfCo₂, FeGe, FeSi and Cr₃Si lay about 0.1 to 0.2 eV per atom above measured ones, but those of Pt's alloys with Cr or Fe (CrPt₃, FePt, FePt₃ and Fe₃Pt) lay about as far below.", "r²SCAN can give a metal moments that are too large, or that the real one lacks, and can choose the wrong order."], "values": {"formation_energy_eV_per_atom": -0.174, "energy_above_hull_meV_per_atom": 87, "cohesive_energy_eV_per_atom": 4.32, "band_gap_eV": 0.0, "states_at_fermi_level_per_eV_per_atom": 0.71, "unenhanced_sommerfeld_coefficient_mJ_per_K2_per_mol_of_atoms": 1.67, "density_g_per_cm3": 5.49, "volume_Å3_per_atom": 15.88, "magnetic_order": "ferromagnetic", "kind_of_order_is_decided_in_this_method": true, "net_moment_μB_per_formula_unit": 4.11, "dimensions_of_bonding": 3, "is_polar": false, "nearest_neighbours_Å": {"Co–Co": 2.26, "Mn–Co": 2.44, "Sc–Co": 2.73}, "neighbours": {"Sc": "6 Co (2 at 2.73 and 4 at 2.77 Å), 4 Mn (2 at 3.01 and 2 at 3.07 Å) and 5 Sc (1 at 3.23 and 4 at 3.32 Å)", "Mn": "4 Co at 2.44 Å and 8 Sc (4 at 3.01 and 4 at 3.07 Å)", "Co": "1 Co at 2.26 Å, 2 Mn at 2.44 Å and 6 Sc (2 at 2.73 and 4 at 2.77 Å)"}, "shortest_distances_of_other_pairs_Å": {"Mn–Mn": 3.89}, "lowest_mixture_of_other_formulas": [{"formula": "ScCo", "space_group": "Pm-3m", "share_of_atoms": 0.7, "formation_energy_eV_per_atom": -0.295, "structure_is_from": "the Materials Project"}, {"formula": "Mn2Co", "space_group": "I4/mmm", "share_of_atoms": 0.15, "formation_energy_eV_per_atom": -0.227, "structure_is_from": "our own calculations"}, {"formula": "ScMn2", "space_group": "Fd-3m", "share_of_atoms": 0.15, "formation_energy_eV_per_atom": -0.138, "structure_is_by_analogy": true}], "energy_above_that_mixture_meV_per_atom": 87}, "structure": {"cell": {"a": 3.894, "b": 5.211, "c": 7.827}, "sites": [["Sc", "4i", 0, 0, 0.2937], ["Mn", "2b", 0, 0.5, 0.5], ["Co", "4g", 0, 0.2828, 0]], "relaxed_in": "r²SCAN", "before_relaxation": {"source": "a calculated one from the Alexandria database", "space_group": "Immm", "cell": {"a": 3.936, "b": 5.078, "c": 7.78}, "sites": [["Sc", "4i", 0, 0, 0.2952], ["Mn", "2b", 0, 0.5, 0.5], ["Co", "4g", 0, 0.2703, 0]]}}, "run_times": {"relaxation_and_ground_state": ["The learned potential PET-OMat, first guess at the structure, which DFT may not use (5 atoms): 14 s on 4 vCPUs (AMD EPYC).", "r²SCAN single point, 2 runs (5 atoms, spin-polarised): 16 s (144 k-points) and 36 s (576 k-points, light settings) on 4 vCPUs (AMD EPYC).", "r²SCAN relaxation, 6 runs (spin-polarised): from 12 s (5 atoms, 576 k-points, 8 steps) to 40 s (10 atoms, 256 k-points, 8 steps) on 16 vCPUs, summing to 2.5 min.", "r²SCAN single point, 8 runs (spin-polarised): from 15 s (5 atoms, 576 k-points, light settings) to 38 s (10 atoms, 288 k-points, light settings) on 4 vCPUs (AMD EPYC), summing to 3.6 min.", "r²SCAN single point, 10 runs (10 atoms, spin-polarised): from 9 s (288 k-points, light settings) to 32 s (640 k-points) on 16 vCPUs (AMD EPYC), summing to 3.1 min.", "r²SCAN single point with band energies (5 atoms, 1,280 k-points, bands at 514 k-points, spin-polarised): 19 s on 16 vCPUs (AMD EPYC).", "Together these used 1.9 vCPU-hours."]}}